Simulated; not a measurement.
{"formula": "SrFePdAl5", "space_group": "Imm2", "property": "magnetic ground state among collinear orders", "method": {"name": "r²SCAN", "program": "dft", "known_error": "On metals of V to Ni other than oxides and halides in our tests, it told rightly whether a magnet has a net moment or is an antiferromagnet in 82 of 96, made strong magnets' net moments 14% too large on average, and gave moments to 13 of 22 that have no magnetic order. Its competing phases and elements may have used any of our builds. Put on one zero, their energies agreed within 0.13 meV per atom in nine of ten, but about one magnetic run in fifty ended in another state."}, "notes": ["The moments are spins alone, and a site's is that within a sphere whose radius is about 0.4 of its atom's shortest bond.", "Moments that are too large can reverse the polarisation's sign, as they do in iron.", "r²SCAN puts the magnetic metals Cr, Fe and Co too low in energy beside many of their compounds, so one that has been made can seem unstable, most of all where that element is among its competing phases.", "In our tests r²SCAN made most magnetic metals' net moments too large, a few by over half. A weak moment can be several times too large, and even a large one may not be real."], "caution": "Some of these results are doubtful; see the notes after them.", "values": {"magnetic_order": "ferromagnetic", "kind_of_order_is_decided_in_this_method": false, "net_moment_μB_per_formula_unit": 2.21, "magnetisation_T": 0.17, "site_moments_μB": {"Fe": 2.2}, "spin_polarisation_at_fermi_level_percent": -24, "list_of_orders": [{"order": "parallel spins", "energy_meV_per_magnetic_atom": 0}, {"order": "spins opposed in all of the Fe–Fe pairs at 4.05 Å, half at 6.53 Å and all at 7.37 Å", "energy_meV_per_magnetic_atom": 10.2}, {"order": "spins opposed in all of the Fe–Fe pairs at 4.05 Å, half at 6.53 Å and none at 7.37 Å", "energy_meV_per_magnetic_atom": 18.3}, {"order": "spins opposed in none of the Fe–Fe pairs at 4.05 Å, half at 6.53 Å and all at 7.37 Å", "energy_meV_per_magnetic_atom": 26}]}, "structure": {"cell": {"a": 4.047, "b": 7.372, "c": 9.981}, "sites": [["Sr", "2a", 0, 0, 0], ["Fe", "2b", 0, 0.5, 0.2375], ["Pd", "2b", 0, 0.5, 0.7629], ["Al", "2b", 0, 0.5, 0.0047], ["Al", "4d", 0, 0.1831, 0.6591], ["Al", "4d", 0, 0.1906, 0.341]], "relaxed_in": "r²SCAN", "starting_structure": "a calculated one from the Open Quantum Materials Database"}, "ground_state": {"method": "r²SCAN", "program": "dft", "energy_above_hull_meV_per_atom": 59}, "notes_on_the_results": {"notes": ["By their coarse meshes of k-points, the list's energies can be several meV off.", "The polarisation is averaged over about 0.1 eV, and is negative since it favours the minority spin.", "The magnetic order is undecided, since the lowest states are too close to rank with confidence. One of them has opposed spins and no net moment, and the values are for another.", "This is the lowest state found from 11 collinear starts. The list's distances and energies, per Fe, are from rougher runs with fewer k-points, on the structure relaxed from parallel spins. With the two compared states relaxed and with the full k-points, the best other state lies 2.1 meV per Fe higher. The list leaves out further states, from +28 up."]}}